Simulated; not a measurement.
{"material": "YMgIn", "space_group": "P-62m (189)", "method": "Plane-wave PAW DFT in our DFT code, on a perfect, fully ordered crystal, which may really be disordered, or stable only at another pressure or temperature. The main method, r²SCAN, relaxed it at 0 K within its space group, and searched its primitive cell for a lower electronic or magnetic state. Its Fermi surface is in r²SCAN, PBEsol, LAK (the meta-GGA of Lebeda, Aschebrock and Kümmel), HSE06 and r²SCAN with spin–orbit coupling, all from that structure and any moments, with no further search. Spin–orbit coupling is left out unless it's named. The interpolated bands were cut into sheets at a row of energies, for a thermal mean at 295 K, and Chambers's formula was summed over the electrons' semiclassical orbits on them, without magnetic breakdown. Except in any section on phonons, the scattering isn't calculated. Every state is assumed to have either the same mean free path λ or the same relaxation time, whose size then cancels from the weak-field Hall coefficient.", "definitions": "The Hall tensor R is that of E = (R B) × J, and is negative for electrons. Its mean is a third of its trace. The Hall density is 1/|eR|, from that mean, and counts the carriers only for a single round pocket. ρλ is the resistivity times an equal path, and its mean is that of the mean conductivity. The Hall mobility is the size of the mean R over the mean resistivity, so in an anisotropic metal it mixes directions. It's left out where the anisotropy is extreme, or puts it above the mobility for every choice of axes. The ballistic conductance is per area of the named plane. x lies along a, y in the plane of a and b, and z at right angles to both.", "tests": "Our tests, as shares of a Hall tensor's largest component (or of 0.5e-10 m³/C, if that is more), for assumed scattering: in the main method, finer meshes and sheets moved about 4,000 metals' tensors at 0 K by a median 0.3%, about one in 100 by over 10%, and the worst by 56%. Our own sum over the triangles stands in for the orbits where the usual sheets failed, where ρλ differs over tenfold between directions, or where the tensors at 0 and 295 K lie very far apart. In PBEsol, VASP with BoltzTraP2 repeated 131 cells of up to 8 atoms within a median 2.5% for equal paths and 5% for equal times, though a tenth were over about 20% off, and the worst 73%. The finer settings moved the mean transverse magnetoresistance at 100 T nm by a median 0.3% of itself and up to 20%, where it's over 0.001%. HSE06's k-mesh is twice as coarse as the others', and neither it nor the phonons' meshes were tested.", "lab_check": "Our Hall coefficients missed their lab check, which was fixed beforehand for equal paths. In 15 nonmagnetic compounds at room temperature, two of them silicides and none an aluminide, the main method's differed from the measured ones by a median 59%, with one sign wrong, and 5 of 14 elements' signs were wrong too. For equal times the compounds' differed by 57%, with no sign wrong. With the phonons' own scattering they differed by 39%, with no sign wrong, in the 14 that gave a value. Most of the measurements are of films or were read off figures, and three doubtful ones were left out. Other studies of three of our worst misses, which we looked for only afterwards, differ from those used by up to tenfold and lie nearer to ours, so these figures may overstate our errors up to twofold.", "series": ["Crystals in P-62m with 3 Mg, 3 Y and 1+2 X in the primitive cell: Hall coefficients"], "doubts": ["Some of these results are doubtful; see the notes after them."], "with_the_phonons'_scattering": "Its phonons weren't calculated, so its stability is unchecked too.", "Hall_coefficient_at_295_K_for_assumed_scattering_1e-10_m3_C": {"r²SCAN": {"equal_mean_free_paths": {"field along a": -42.9, "field along c": 39.0, "mean": -15.6}, "equal_relaxation_times": {"field along a": -10.5, "field along c": 120.0, "mean": 32.9}}, "PBEsol": {"equal_mean_free_paths": {"field along a": -42.5, "field along c": 17.0, "mean": -22.7}, "equal_relaxation_times": {"field along a": -17.7, "field along c": 73.0, "mean": 12.6}}, "LAK": {"equal_mean_free_paths": {"field along a": -36.7, "field along c": 34.5, "mean": -12.9}, "equal_relaxation_times": {"field along a": -5.59, "field along c": 110.0, "mean": 33.1}}, "HSE06": {"equal_mean_free_paths": {"field along a": -41.3, "field along c": 48.6, "mean": -11.3}, "equal_relaxation_times": {"field along a": -12.6, "field along c": 122.0, "mean": 32.4}}, "r²SCAN with spin–orbit coupling": {"equal_mean_free_paths": {"field along a": -47.4, "field along c": 41.5, "mean": -17.8}, "equal_relaxation_times": {"field along a": -17.0, "field along c": 115.0, "mean": 26.9}}}, "its_mean_for_equal_paths": {"sign": "All 5 methods with a value have it negative, though they share that assumption.", "range_across_methods_1e-10_m3_C": 11.4, "as_percent_of_their_mean_size": 71.0, "equal_times_give_the_opposite_sign_in": ["r²SCAN", "PBEsol", "LAK", "HSE06", "r²SCAN with spin–orbit coupling"]}, "by_band_in_r²SCAN_for_equal_paths": {"about": "The bands near the Fermi level, upwards in energy, but for those with next to no part. Two that a screw axis sticks together on a face of the zone count as one.", "bands": [{"percent_of_the_conductivity": 11.5, "part_of_the_mean_Hall_coefficient_1e-10_m3_C": 18.2}, {"percent_of_the_conductivity": 26.6, "part_of_the_mean_Hall_coefficient_1e-10_m3_C": 22.5}, {"percent_of_the_conductivity": 59.7, "part_of_the_mean_Hall_coefficient_1e-10_m3_C": -49.5}, {"percent_of_the_conductivity": 2.2, "part_of_the_mean_Hall_coefficient_1e-10_m3_C": -6.68}]}, "magnetoresistance": {"about": "The rise of the resistivity in a field, in % and to no finer than 0.001, for equal paths. It depends only on the field times the path. A mean is over fields and currents along x, y and z. These values have no lab check.", "transverse_mean": {"r²SCAN": {"100 T nm": 1.8, "1000 T nm": 97.0}, "PBEsol": {"100 T nm": 1.9, "1000 T nm": 100.0}, "LAK": {"100 T nm": 1.8, "1000 T nm": 90.0}, "HSE06": {"100 T nm": 1.7, "1000 T nm": 94.0}, "r²SCAN with spin–orbit coupling": {"100 T nm": 1.9, "1000 T nm": 100.0}}, "longitudinal_mean": {"r²SCAN": {"100 T nm": 0.42, "1000 T nm": 10.0}, "PBEsol": {"100 T nm": 0.43, "1000 T nm": 9.5}, "LAK": {"100 T nm": 0.45, "1000 T nm": 10.0}, "HSE06": {"100 T nm": 0.39, "1000 T nm": 10.0}, "r²SCAN with spin–orbit coupling": {"100 T nm": 0.46, "1000 T nm": 11.0}}, "in_r²SCAN_at_100_T_nm": {"field along x": {"current along x": 0.64, "current along y": 2.5, "current along z": 1.9}, "field along y": {"current along x": 2.5, "current along y": 0.61, "current along z": 1.9}, "field along z": {"current along x": 1.1, "current along y": 1.1, "current along z": 0.004}}}, "Fermi_surface": {"r²SCAN": {"rho_lambda_1e-16_ohm_m2": {"along a": 134.0, "along c": 48.6, "mean": 84.6}, "mean_speed_1e5_m_s": 4.89, "ballistic_conductance_1e15_S_m2": {"(0001)": 0.124, "(10-10)": 0.0634, "(11-20)": 0.0618, "(10-11)": 0.109}}, "PBEsol": {"rho_lambda_1e-16_ohm_m2": {"along a": 117.0, "along c": 46.5, "mean": 77.9}, "mean_speed_1e5_m_s": 4.36, "ballistic_conductance_1e15_S_m2": {"(0001)": 0.131, "(10-10)": 0.0714, "(11-20)": 0.0704, "(10-11)": 0.117}}, "LAK": {"rho_lambda_1e-16_ohm_m2": {"along a": 127.0, "along c": 44.6, "mean": 78.6}, "mean_speed_1e5_m_s": 4.92, "ballistic_conductance_1e15_S_m2": {"(0001)": 0.134, "(10-10)": 0.0676, "(11-20)": 0.0651, "(10-11)": 0.118}}, "HSE06": {"rho_lambda_1e-16_ohm_m2": {"along a": 136.0, "along c": 49.9, "mean": 86.3}, "mean_speed_1e5_m_s": 5.68, "ballistic_conductance_1e15_S_m2": {"(0001)": 0.121, "(10-10)": 0.0625, "(11-20)": 0.061, "(10-11)": 0.107}}, "r²SCAN with spin–orbit coupling": {"rho_lambda_1e-16_ohm_m2": {"along a": 134.0, "along c": 51.6, "mean": 87.3}, "mean_speed_1e5_m_s": 4.71, "ballistic_conductance_1e15_S_m2": {"(0001)": 0.116, "(10-10)": 0.0628, "(11-20)": 0.0612, "(10-11)": 0.105}}}, "at_0_K": {"Hall_coefficient_1e-10_m3_C": {"r²SCAN": {"equal_mean_free_paths": {"field along a": -44.9, "field along c": 38.4, "mean": -17.1}, "equal_relaxation_times": {"field along a": -10.6, "field along c": 124.0, "mean": 34.3}}, "PBEsol": {"equal_mean_free_paths": {"field along a": -45.1, "field along c": 17.5, "mean": -24.2}, "equal_relaxation_times": {"field along a": -18.9, "field along c": 71.6, "mean": 11.3}}, "LAK": {"equal_mean_free_paths": {"field along a": -38.3, "field along c": 46.2, "mean": -10.1}, "equal_relaxation_times": {"field along a": -5.46, "field along c": 120.0, "mean": 36.3}}, "HSE06": {"equal_mean_free_paths": {"field along a": -43.0, "field along c": 46.5, "mean": -13.2}, "equal_relaxation_times": {"field along a": -12.4, "field along c": 127.0, "mean": 34.0}}, "r²SCAN with spin–orbit coupling": {"equal_mean_free_paths": {"field along a": -49.6, "field along c": 41.6, "mean": -19.2}, "equal_relaxation_times": {"field along a": -17.3, "field along c": 119.0, "mean": 28.3}}}, "largest_change_of_a_component_with_finer_meshes_and_sheets_in_r²SCAN": {"equal_mean_free_paths": {"1e-10_m3_C": 0.1, "percent_of_the_largest_component": 0.2}, "equal_relaxation_times": {"1e-10_m3_C": 0.17, "percent_of_the_largest_component": 0.1}}}, "copper_calculated_likewise": {"Hall_coefficient_at_295_K_1e-10_m3_C": {"with_the_phonons'_scattering": {"r²SCAN": -0.399, "PBEsol": -0.389, "RPBE": -0.477}, "equal_mean_free_paths": {"r²SCAN": -0.357, "PBEsol": -0.358, "LAK": -0.35, "HSE06": -0.375}, "equal_relaxation_times": {"r²SCAN": -0.452, "PBEsol": -0.453, "LAK": -0.444, "HSE06": -0.472}}, "transverse_magnetoresistance_at_100_T_nm_percent": {"r²SCAN": 0.027, "PBEsol": 0.027, "LAK": 0.027, "HSE06": 0.028}}, "structure_in_r²SCAN": {"conventional_cell": {"lengths_A": [7.5269, 7.5269, 4.6617], "angles_deg": [90.0, 90.0, 120.0]}, "primitive_vectors_A": [[7.5269, 0.0, 0.0], [-3.7634, 6.5185, 0.0], [0.0, 0.0, 4.6617]], "fractional_sites": [["Y", 0.4338, 0.0, 0.0], ["Y", 0.0, 0.4338, 0.0], ["Y", 0.5662, 0.5662, 0.0], ["Mg", 0.7587, 0.0, 0.5], ["Mg", 0.0, 0.7587, 0.5], ["Mg", 0.2413, 0.2413, 0.5], ["In", 0.0, 0.0, 0.0], ["In", 0.3333, 0.6667, 0.5], ["In", 0.6667, 0.3333, 0.5]]}, "notes_on_the_results": {"doubts": ["The mean Hall coefficient's sign depends on the scattering: r²SCAN's for equal paths is the opposite of that for equal times, and so may be wrong.", "In r²SCAN its bands' parts of the mean Hall coefficient for equal paths nearly cancel, so unequal scattering could change even its sign.", "In r²SCAN its ρλ differs 2.8-fold between directions, so a polycrystal's Hall coefficient can lie far from this mean."]}, "run_times": ["r²SCAN relaxation of the crystal, with a search for lower electronic states, in our DFT code (9 atoms): 140 s on 32 vCPUs (Intel Xeon).", "r²SCAN Fermi sheets at 295 K, with their orbits in a magnetic field, in our DFT code (9 atoms): 60 s on 16 vCPUs (AMD EPYC).", "r²SCAN Fermi sheets at 0 K, with their orbits in a magnetic field, in our DFT code, 2 runs (9 atoms): 21 to 46 s each on 16 vCPUs (Intel Xeon).", "PBEsol Fermi sheets at 295 K, with their orbits in a magnetic field, in our DFT code (9 atoms): 50 s on 16 vCPUs (AMD EPYC).", "PBEsol Fermi sheets at 0 K, with their orbits in a magnetic field, in our DFT code (9 atoms): 19 s on 16 vCPUs (Intel Xeon).", "LAK Fermi sheets at 295 K, with their orbits in a magnetic field, in our DFT code (9 atoms): 103 s on 16 vCPUs (Intel Xeon).", "LAK Fermi sheets at 0 K, with their orbits in a magnetic field, in our DFT code (9 atoms): 18 s on 16 vCPUs (AMD EPYC).", "HSE06 Fermi sheets at 295 K, with their orbits in a magnetic field, in our DFT code (9 atoms): 66 s on 16 vCPUs (Intel Xeon).", "HSE06 Fermi sheets at 0 K, with their orbits in a magnetic field, in our DFT code (9 atoms): 74 s on 16 vCPUs (Intel Xeon).", "r²SCAN with spin–orbit coupling Fermi sheets at 295 K, with their orbits in a magnetic field, in our DFT code (9 atoms): 406 s on 16 vCPUs (Intel Xeon).", "r²SCAN with spin–orbit coupling Fermi sheets at 0 K, with their orbits in a magnetic field, in our DFT code (9 atoms): 50 s on 16 vCPUs (AMD EPYC)."]}